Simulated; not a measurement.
{"formula": "Rb5HfS4", "space_group": "Pmmn", "property": "magnetic ground state among collinear orders", "method": {"name": "r²SCAN+rVV10", "program": "dft", "known_error": "On insulators without a U in our tests, it told rightly whether a magnet has a net moment or is an antiferromagnet in 124 of 135, missed measured ordered moments by 0.4 μB on average, and gave an order to 9 of 22 that really have none. Its competing phases and elements may have used any of our builds. Put on one zero, their energies agreed within 0.13 meV per atom in nine of ten, but about one magnetic run in fifty ended in another state."}, "notes": ["The moments are spins alone, and a site's is that within a sphere whose radius is about 0.4 of its atom's shortest bond.", "A label such as Rb1 counts that element's sites, in the structure's order.", "The values leave out spin–orbit coupling."], "caution": "Some of these results are doubtful; see the notes after them.", "values": {"magnetic_order": "antiferromagnetic", "kind_of_order_is_decided_in_this_method": true, "net_moment_μB_per_formula_unit": 0.0, "site_moments_μB": {"Rb1": [0.01, -0.01], "Rb2": [0.02, -0.02], "S1": [0.01, -0.01]}, "list_of_orders": [{"order": "the ground state's order (spins opposed in all of the Rb2–Rb2 pairs at 3.76 Å, all at 6.27 Å, none at 6.53 Å and none at 6.57 Å)", "energy_meV_per_magnetic_atom": -9.5}, {"order": "spins opposed in half of the Rb2–Rb2 pairs at 3.76 Å, half at 6.27 Å, half at 6.53 Å and all at 6.57 Å", "energy_meV_per_magnetic_atom": -8.1}, {"order": "spins opposed in all of the Rb2–Rb2 pairs at 3.76 Å, all of the Rb1–Rb2 pairs at 4.22 Å, all of the Rb2–Rb2 pairs at 6.27 Å, all at 6.53 Å and none at 6.57 Å", "energy_meV_per_magnetic_atom": -7.9}, {"order": "parallel spins", "energy_meV_per_magnetic_atom": 0}]}, "structure": {"origin_choice": 2, "cell": {"a": 9.833, "b": 10.402, "c": 7.559}, "sites": [["Rb", "2a", 0.25, 0.25, 0.1698], ["Rb", "8g", 0.0084, 0.0661, 0.7303], ["Hf", "2b", 0.25, 0.75, 0.8181], ["S", "4e", 0.25, 0.558, 0.9938], ["S", "4f", 0.5506, 0.25, 0.3639]], "relaxed_in": "r²SCAN+rVV10", "starting_structure": "a calculated one from the Alexandria database"}, "ground_state": {"method": "r²SCAN+rVV10", "program": "dft", "energy_above_hull_meV_per_atom": 74}, "notes_on_the_results": {"notes": ["By their coarse meshes of k-points, the list's energies can be several meV off.", "Spins are opposed in all of the Rb2–Rb2 pairs at 3.75 Å and in none at 3.83 Å. Each spin is spread over several atoms or lies between them. The spin density's absolute value adds up to 0.80 μB per formula unit, and the moments within atomic spheres, without their signs, to 0.09. The state that counts as parallel spins has a net moment of 0.87 μB per formula unit.", "This is the lowest state found from 22 collinear starts. The list's distances and energies, per magnetic atom, are from rougher runs with fewer k-points, on the structure relaxed from parallel spins. With the two compared states relaxed and with the full k-points, this state lies 9.1 meV per magnetic atom below parallel spins. Most of the moment lies outside the spheres of the atoms that count as magnetic, so these energies aren't couplings between those atoms' spins. The list leaves out the starts that lost their opposed spins, or that were compared only on other k-points, and some higher states. In the list, the state at 0 is a metal. The atoms that count as magnetic here are 4/5 of the Rb."]}}